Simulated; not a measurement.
{"formula": "Sr2Cu15Zn2", "space_group": "R-3m", "property": "Bader charges", "method": {"name": "r²SCAN, with Bader's analysis of the density", "program": "our DFT code", "known_error": "In our tests on over 100 crystals, our DFT code's and VASP's mean charges of an element differed by 0.01 e in the median, and by about 0.3 e at most, in perchlorates, where our DFT code's match a calculation with all the electrons."}, "notes": ["Sites are numbered by element in the order of the structure's list, and are given only where an element's atoms differ by 0.05 e or more.", "A Bader charge is not an oxidation state: in a salt it's usually smaller, and in an alloy it also counts how the atoms share the space.", "Our own script averages the atoms' charges, and gives any maximum of the density on a bond between two like atoms of a non-metal or metalloid to those atoms.", "Electrons between the atoms, as in an electride, count as an atom's unless the density has a maximum there."], "structure": {"cell": {"a": 8.651, "c": 12.604}, "sites": [["Sr", "6c", 0, 0, 0.3483], ["Cu", "9d", 0.5, 0, 0.5], ["Cu", "18f", 0.2897, 0, 0], ["Cu", "18h", 0.1625, 0.8375, 0.1758], ["Zn", "6c", 0, 0, 0.0987]], "relaxed_in": "r²SCAN", "starting_structure": "a calculated one from the Alexandria database"}, "values": {"mean_charges_e": {"Sr": 1.35, "Cu": -0.2, "Zn": 0.16}, "charges_of_unlike_sites_e": {"Cu1": -0.19, "Cu2": -0.17, "Cu3": -0.24}, "mean_basin_volumes_Å3": {"Sr": 17.1, "Cu": 14.1, "Zn": 13.4}}, "ground_state": {"method": "r²SCAN", "program": "our DFT code", "energy_above_hull_meV_per_atom": 28, "magnetic_order": "none"}, "run_times": {"this_property": ["Our DFT code, r²SCAN single point with Bader charges (19 atoms, 400 k-points): 47 s on 16 vCPUs (Intel Xeon)."]}}